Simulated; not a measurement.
{"material": "amorphous SiO₂/largely crystalline HfO₂ with an oxide layer of 75% Al and 25% Ca", "family": "dipole layers between amorphous silica and largely crystalline hafnia", "design": {"dopant": "Ca", "codopant": "Al", "share": 75}, "added_cations_1e14_per_cm2": {"Al": 5.44, "Ca": 1.81}, "method": "Learned potentials made this structure. NEP89 quenched the two films, and PET-MAD relaxed them, and then, with every mass set to 25 u, melted the middle of the stack at 5000 K, held it at 3200 K for 4.5 ps, cooled it to 1400 K in 9 ps and then to 100 K, and relaxed it. r²SCAN at 500 eV (PAW, Γ point, dipole correction) then relaxed it for up to 12 steps, towards 0.12 eV/Å. Atoms tagged 0 stayed where the potentials put them, and those tagged 2 moved as one body. The undoped stacks' and crystalline oxides' values were calculated beforehand in the DFT code, with the same PAW files. A threshold shift is the vacuum step of a blank, which is the same stack with a layer of HfO₂, less this stack's.", "check_against_measurements": "This method missed its check: for six elements, differences between mean shifts were 0.32 V off, where 0.25 was allowed and predicting no change gives 0.44. That supports a large change's direction, and not its size. The other quantities are unchecked. Measured with Al alone, in other stacks: +40 mV for each 10¹⁴/cm² (Suarez-Segovia et al., IEEE Electron Device Letters), and +0.12 V for 0.56 nm of its oxide (Zheng et al., IEEE Transactions on Electron Devices, 2022). No measured shift was compared for Ca.", "limits": "There is no silicon channel, gate metal or fixed charge, and the layer was put at the interface by hand. The potentials have no explicit long-range electrostatics. PET-MAD's energies favour large dipoles more than r²SCAN's do, so it probably exaggerates differences between layers. The slab's free faces can set its gap. The melt's height is fixed by an assumed volume for each oxide, which the added thickness mostly repeats.", "note": "This is one small glass. Its step scatters from glass to glass by 0.6 to 1.2 V, depending on the layer, so only the mean of many is a prediction. A state's shares are as the DFT code divides it among the atoms, and another division would give other shares.", "zero_of_the_shifts": "The blank only adds HfO₂ to HfO₂, which should shift nothing, yet its vacuum step lies 0.26 ± 0.05 V from that of the stack with no layer, for an unknown cause. So the zero of these shifts is unsure by about that much, and those from the blank were mostly more negative than the measured ones. This layer's mean shift is negative from the blank and positive from the stack with no layer, so the calculation doesn't show which way it moves a threshold.", "threshold_shift_of_all_cells_V": {"mean": -0.211, "standard_error": 0.076, "cells": 126, "mean_from_the_stack_with_no_layer": 0.06}, "r2SCAN": {"vacuum_step_hafnia_less_silica_eV": -1.96, "slab_gap_eV": 3.801, "highest_filled_state_shares": {"Si": 0.04, "O": 0.94, "Hf": 0.0, "Al": 0.0, "Ca": 0.02}, "lowest_empty_state_shares": {"Si": 0.0, "O": 0.44, "Hf": 0.54, "Al": 0.01, "Ca": 0.01}, "threshold_shift_V": 0.587, "largest_force_left_eV_per_angstrom": 0.098, "dopants": {"Al": {"effective_coordination_number": 4.19, "oxygen_bond_angstrom": 1.793, "share_of_its_oxygens_on_Si": 0.32, "share_of_its_oxygens_on_Hf": 0.73}, "Ca": {"effective_coordination_number": 4.77, "oxygen_bond_angstrom": 2.399, "share_of_its_oxygens_on_Si": 0.27, "share_of_its_oxygens_on_Hf": 0.73}}, "Si_O_Si_bridges": 42, "oxygens_on_one_Si": 12, "O_O_bonds": 0}, "structure_from_the_learned_potentials": {"cell_angstrom": [10.5, 10.5, 28.0], "elements": "Si Si Si O Si O Si O O O O Si Si Si Si O O Si O Si Si O O Si O Si O O Si O O Si O Si O Si Si O Si Si Si O O O O O O O O Si O O O O Si O O O O O O O O O O O O O O O O O O Hf Hf O O O O O O O O O Hf O O O O O O O O Hf O O O Hf O Hf O O Hf O Hf Hf Hf O O O Hf O O Hf Hf O O Hf O O Hf Hf O O O Hf Hf O O Hf Hf O Hf O O O O Hf Hf O O Hf O O O O O O O O Al O O Al Al Al O Ca Ca O Al Al O", "tags": "1011110001110111010111011010011010000100011100000101010010010000010101112111121121112221222121112212112211222222221122221121211112112121121212211111111111111111111", "positions_angstrom": [[2.984, 7.209, 11.13], [4.583, 10.281, 5.942], [5.57, 5.99, 10.83], [2.911, 8.847, 11.034], [0.324, 8.06, 16.82], [0.502, 2.823, 11.925], [7.96, 3.932, 8.328], [3.571, 0.845, 5.185], [2.392, 4.998, 7.447], [2.482, 0.918, 12.023], [5.936, 6.849, 9.503], [8.472, 5.503, 10.882], [2.43, 1.911, 5.701], [3.443, 10.341, 11.214], [4.389, 3.096, 10.249], [3.471, 0.517, 9.741], [4.439, 0.126, 7.545], [1.657, 2.009, 11.096], [9.932, 1.533, 7.201], [9.852, 3.675, 12.664], [10.263, 0.024, 10.267], [4.493, 6.789, 11.715], [4.771, 2.489, 8.723], [6.156, 10.075, 12.977], [4.973, 4.584, 10.324], [3.667, 1.329, 8.347], [3.051, 6.583, 9.599], [2.744, 3.464, 5.273], [8.448, 7.494, 6.499], [7.017, 5.75, 11.618], [4.819, 10.204, 12.081], [3.612, 7.319, 6.23], [2.73, 3.063, 10.436], [7.721, 10.218, 5.761], [0.664, 5.128, 5.581], [2.115, 6.365, 8.278], [6.062, 6.389, 7.968], [8.271, 3.284, 12.741], [2.249, 4.91, 5.822], [8.604, 1.15, 8.054], [9.87, 1.815, 5.597], [0.911, 1.144, 9.938], [0.048, 9.017, 9.7], [8.944, 6.904, 10.227], [9.361, 3.34, 5.26], [0.924, 1.578, 5.132], [7.606, 2.42, 7.87], [9.434, 7.773, 7.777], [8.337, 8.736, 5.459], [10.043, 7.56, 9.217], [4.711, 6.505, 7.108], [3.774, 2.236, 14.471], [7.852, 10.403, 7.374], [10.224, 10.405, 11.849], [9.651, 4.77, 6.003], [9.295, 4.494, 7.576], [0.656, 6.427, 8.963], [6.132, 10.405, 5.416], [3.072, 6.178, 5.173], [9.68, 5.185, 11.964], [4.128, 8.732, 5.643], [7.008, 7.414, 7.193], [8.808, 6.131, 5.669], [6.715, 4.896, 7.958], [2.352, 7.602, 7.239], [6.144, 0.98, 13.943], [8.712, 0.802, 5.018], [1.81, 6.724, 12.06], [2.51, 1.845, 7.329], [8.948, 0.693, 9.556], [8.314, 4.215, 9.899], [10.235, 3.906, 14.229], [8.618, 1.662, 22.909], [2.633, 6.77, 18.994], [7.783, 8.021, 15.161], [7.66, 2.876, 15.609], [1.313, 1.468, 15.593], [8.588, 3.413, 20.955], [7.229, 5.853, 18.38], [2.406, 1.339, 18.189], [0.933, 8.648, 22.982], [3.544, 3.185, 16.808], [6.007, 7.78, 16.41], [3.61, 9.171, 15.384], [4.742, 5.15, 21.439], [8.622, 8.654, 22.918], [8.585, 10.401, 20.963], [4.852, 0.186, 16.964], [5.862, 3.403, 21.142], [3.372, 1.654, 22.921], [8.591, 6.912, 20.953], [7.232, 1.193, 18.852], [0.618, 6.906, 21.153], [3.354, 3.199, 18.827], [3.5, 6.988, 17.233], [1.902, 4.723, 18.828], [3.374, 8.645, 22.909], [7.332, 6.903, 22.535], [2.096, 8.598, 19.331], [9.998, 5.158, 21.44], [3.17, 5.954, 14.811], [9.639, 5.356, 19.305], [7.326, 3.408, 22.535], [3.339, 6.884, 20.961], [8.524, 7.277, 18.891], [1.34, 10.351, 19.058], [9.998, 8.653, 21.452], [3.332, 10.407, 20.964], [3.333, 3.394, 20.955], [3.372, 5.141, 22.915], [9.999, 1.656, 21.447], [0.931, 1.656, 22.977], [0.929, 5.156, 22.973], [7.33, 10.405, 22.543], [4.083, 4.288, 15.134], [0.781, 6.781, 17.804], [0.61, 3.406, 21.156], [2.083, 10.401, 22.552], [6.183, 8.651, 22.967], [0.611, 10.403, 21.169], [8.762, 0.036, 18.512], [7.398, 4.263, 14.244], [6.177, 5.154, 22.964], [4.688, 1.729, 19.358], [8.619, 5.162, 22.906], [5.479, 6.264, 17.583], [5.641, 10.38, 18.81], [7.972, 6.116, 14.627], [7.362, 8.972, 18.727], [2.082, 6.898, 22.546], [10.113, 2.382, 15.651], [0.622, 9.586, 17.303], [4.741, 1.655, 21.445], [9.88, 8.816, 19.377], [6.179, 1.661, 22.968], [10.211, 1.228, 19.311], [4.806, 8.651, 19.352], [4.75, 8.649, 21.442], [3.136, 1.19, 16.14], [5.857, 10.404, 21.158], [8.984, 1.14, 16.831], [2.082, 3.402, 22.544], [5.864, 6.9, 21.144], [4.426, 5.156, 19.123], [9.084, 1.016, 14.286], [5.504, 3.903, 13.682], [9.188, 8.66, 13.951], [4.992, 2.287, 11.499], [10.162, 3.794, 17.111], [7.539, 10.076, 12.228], [5.047, 2.204, 13.208], [6.062, 8.841, 14.056], [5.624, 4.936, 16.159], [7.682, 1.058, 15.399], [0.345, 5.022, 18.1], [9.071, 10.218, 13.077], [7.158, 9.974, 15.965], [8.19, 3.43, 18.565], [0.206, 6.856, 13.415], [1.136, 7.73, 15.459], [2.93, 7.543, 15.57], [5.362, 9.351, 15.761], [9.178, 7.801, 16.809]]}, "structure_after_r2SCAN": {"cell_angstrom": [10.5, 10.5, 28.0], "elements": "Si Si Si O Si O Si O O O O Si Si Si Si O O Si O Si Si O O Si O Si O O Si O O Si O Si O Si Si O Si Si Si O O O O O O O O Si O O O O Si O O O O O O O O O O O O O O O O O O Hf Hf O O O O O O O O O Hf O O O O O O O O Hf O O O Hf O Hf O O Hf O Hf Hf Hf O O O Hf O O Hf Hf O O Hf O O Hf Hf O O O Hf Hf O O Hf Hf O Hf O O O O Hf Hf O O Hf O O O O O O O O Al O O Al Al Al O Ca Ca O Al Al O", "tags": "1011110001110111010111011010011010000100011100000101010010010000010101112111121121112221222121112212112211222222221122221121211112112121121212211111111111111111111", "positions_angstrom": [[2.978, 7.198, 11.112], [4.583, 10.281, 5.942], [5.555, 5.986, 10.827], [2.883, 8.829, 10.988], [0.223, 7.901, 16.736], [0.468, 2.809, 11.856], [7.96, 3.932, 8.328], [3.571, 0.845, 5.185], [2.392, 4.998, 7.447], [2.439, 0.896, 11.997], [5.93, 6.843, 9.506], [8.45, 5.488, 10.882], [2.43, 1.911, 5.701], [3.394, 10.323, 11.185], [4.384, 3.081, 10.244], [3.448, 0.508, 9.726], [4.439, 0.126, 7.545], [1.636, 1.992, 11.055], [9.932, 1.533, 7.201], [9.794, 3.595, 12.625], [10.25, 0.0, 10.248], [4.483, 6.794, 11.713], [4.771, 2.489, 8.723], [6.111, 9.966, 12.915], [4.961, 4.57, 10.356], [3.667, 1.329, 8.347], [3.059, 6.565, 9.591], [2.744, 3.464, 5.273], [8.448, 7.494, 6.499], [6.997, 5.738, 11.619], [4.756, 10.192, 12.076], [3.612, 7.319, 6.23], [2.724, 3.05, 10.434], [7.721, 10.218, 5.761], [0.664, 5.128, 5.581], [2.115, 6.365, 8.278], [6.062, 6.389, 7.968], [8.22, 3.187, 12.677], [2.249, 4.91, 5.822], [8.604, 1.15, 8.054], [9.87, 1.815, 5.597], [0.903, 1.108, 9.908], [0.05, 8.998, 9.687], [8.953, 6.887, 10.244], [9.361, 3.34, 5.26], [0.924, 1.578, 5.132], [7.606, 2.42, 7.87], [9.434, 7.773, 7.777], [8.337, 8.736, 5.459], [10.039, 7.543, 9.213], [4.711, 6.505, 7.108], [3.715, 2.051, 14.403], [7.852, 10.403, 7.374], [10.194, 10.361, 11.828], [9.651, 4.77, 6.003], [9.295, 4.494, 7.576], [0.658, 6.417, 8.965], [6.132, 10.405, 5.416], [3.072, 6.178, 5.173], [9.629, 5.132, 11.984], [4.128, 8.732, 5.643], [7.008, 7.414, 7.193], [8.808, 6.131, 5.669], [6.715, 4.896, 7.958], [2.352, 7.602, 7.239], [6.122, 0.854, 13.904], [8.712, 0.802, 5.018], [1.795, 6.726, 12.032], [2.51, 1.845, 7.329], [8.94, 0.688, 9.556], [8.305, 4.205, 9.9], [10.174, 3.75, 14.194], [8.464, 1.496, 22.813], [2.5, 6.614, 18.899], [7.688, 7.881, 15.082], [7.571, 2.734, 15.536], [1.21, 1.274, 15.487], [8.433, 3.247, 20.858], [7.097, 5.711, 18.292], [2.262, 1.198, 18.114], [0.779, 8.482, 22.886], [3.434, 3.02, 16.722], [5.89, 7.611, 16.3], [3.525, 8.968, 15.241], [4.588, 4.984, 21.343], [8.467, 8.488, 22.822], [8.431, 10.235, 20.866], [4.698, -0.007, 16.875], [5.708, 3.237, 21.046], [3.218, 1.488, 22.825], [8.436, 6.746, 20.857], [7.093, 1.025, 18.756], [0.463, 6.74, 21.057], [3.215, 3.038, 18.73], [3.377, 6.851, 17.147], [1.771, 4.557, 18.748], [3.219, 8.479, 22.813], [7.177, 6.737, 22.439], [1.943, 8.427, 19.266], [9.843, 4.992, 21.344], [3.088, 5.769, 14.738], [9.512, 5.185, 19.208], [7.172, 3.242, 22.439], [3.184, 6.718, 20.865], [8.397, 7.115, 18.791], [1.206, 10.183, 18.978], [9.844, 8.487, 21.356], [3.178, 10.241, 20.868], [3.179, 3.228, 20.859], [3.217, 4.975, 22.819], [9.844, 1.49, 21.351], [0.777, 1.49, 22.881], [0.774, 4.99, 22.877], [7.175, 10.239, 22.447], [4.001, 4.111, 15.051], [0.656, 6.617, 17.72], [0.456, 3.24, 21.06], [1.928, 10.235, 22.456], [6.028, 8.485, 22.87], [0.457, 10.237, 21.073], [8.615, -0.135, 18.408], [7.315, 4.132, 14.185], [6.022, 4.988, 22.868], [4.548, 1.56, 19.266], [8.464, 4.996, 22.81], [5.353, 6.107, 17.485], [5.505, 10.214, 18.718], [7.878, 5.975, 14.607], [7.226, 8.795, 18.636], [1.927, 6.732, 22.45], [10.023, 2.205, 15.571], [0.538, 9.422, 17.213], [4.587, 1.489, 21.349], [9.747, 8.658, 19.282], [6.025, 1.495, 22.872], [10.061, 1.058, 19.226], [4.659, 8.49, 19.258], [4.595, 8.483, 21.346], [3.024, 1.049, 16.064], [5.703, 10.238, 21.062], [8.876, 0.989, 16.761], [1.928, 3.236, 22.448], [5.709, 6.734, 21.048], [4.294, 5.005, 19.03], [8.984, 0.867, 14.223], [5.436, 3.742, 13.628], [9.087, 8.539, 13.871], [4.987, 2.221, 11.45], [10.054, 3.613, 17.039], [7.476, 9.951, 12.136], [4.989, 2.041, 13.149], [6.002, 8.715, 13.963], [5.521, 4.749, 16.104], [7.573, 0.914, 15.325], [0.223, 4.856, 18.011], [8.998, 10.099, 12.998], [7.043, 9.835, 15.929], [8.091, 3.252, 18.447], [0.142, 6.83, 13.318], [1.04, 7.56, 15.381], [2.835, 7.365, 15.463], [5.251, 9.185, 15.662], [9.076, 7.672, 16.724]]}, "run_times": ["melt and quench of 2 cells with the learned potential PET-MAD, 64 runs (163 atoms): 1,989 to 5,285 s each on 4 vCPUs (AMD EPYC, Intel Xeon).", "r²SCAN relaxation, 127 runs (163 atoms): 100 to 832 s each on 16 vCPUs (AMD EPYC, Intel Xeon).", "HSE06 single point, 4 runs (163 atoms): 403 to 799 s each on 16 vCPUs (AMD EPYC, Intel Xeon)."]}